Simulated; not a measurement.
{"formula": "Pt3Si", "space_group": "Pnma", "property": "dilute substitutional solute", "of": {"solute": "B", "on_the_site_of": "Si"}, "method": {"name": "r²SCAN supercell, relaxed in a fixed cell and corrected for its strain", "program": "dft", "known_error": "In pure non-magnetic metals, plain r²SCAN missed 22 measured heats of solution by 0.13 eV on average and up to 0.5, 32 changes of volume by 0.6 Å³ and up to 3.8, with transition metals' the worst, and 18 bindings with a vacancy by 0.07 eV and up to 0.2, and all three heats at saturation were 0.3 to 0.7 eV too high; no compound was checked."}, "notes": ["One atom of B took the place of one of Si in a supercell of 64 atoms that repeats every 11.0 Å, and the atoms were relaxed in the fixed cell.", "The values leave out spin–orbit coupling."], "values": {"replaces": "Si", "heat_of_solution_from_its_element_eV": -0.96, "chemical_potential_of_the_replaced_atom_for_that_heat_from_its_element_eV": -2.41, "heat_of_solution_at_saturation_eV": -0.01, "change_of_volume_Å3_per_solute_atom": -4.2}, "structure": {"cell": {"a": 5.656, "b": 7.574, "c": 5.54}, "sites": [["Pt", "4c", 0.0043, 0.25, 0.0796], ["Pt", "8d", 0.1807, 0.0482, 0.6867], ["Si", "4c", 0.4127, 0.25, -0.0023]], "relaxed_in": "r²SCAN", "starting_structure": "a calculated one from the Materials Project"}, "ground_state": {"method": "r²SCAN", "program": "dft", "energy_above_hull_meV_per_atom": 72, "magnetic_order": "none"}, "notes_on_the_results": {"notes": ["Its heat of solution on Si is −0.96 eV, counted from α-rhombohedral B (space group R-3m), so dissolving it gives off heat. By these energies the host lies above a mixture of other phases, and so can't grow in equilibrium. The conditions that those would set stand in for its growth, with a chemical potential, counted from the element at 0 K, of −2.41 eV for Si. At saturation the heat on Si is −0.01 eV, with chemical potentials, counted from the elements at 0 K, of −0.95 eV for B and −2.41 eV for Si, in equilibrium with elemental Pt, solid Pt₅Si₂ from our own calculations and solid Pt₃B (structure by analogy). That heat depends on how stable solid Pt₅Si₂ and solid Pt₃B really are, for which only a predicted structure was used. With little or no cost even then, it may dissolve far beyond the dilute limit, or form a compound that isn't listed. The other elements' sites weren't calculated, and may be cheaper. The host lies 72 meV per atom above its competing phases of other formulas, and is taken as level with them for the chemical potentials, which is a convention: setting them by the host and some of those phases could move a heat by many times that much.", "Relaxing moves the nearest atoms: 8 Pt by between 0.32 Å inwards and 0.12 Å outwards. The B ends 0.22 Å off the site, and as nearest neighbours has 8 Pt at 2.11 to 2.95 Å. By the cell's stress and the host's bulk modulus, each atom of B would shrink the crystal by 4.2 Å³, or 28% of a mean atom's volume. This state has no moments, and no run started with one on the solute.", "No site between the atoms was calculated, and B usually prefers one in a metal. The cell was relaxed again after the B had been pushed 0.3 Å off its place, so that no symmetry could hold it. That gained no more than 0.02 eV. A lower form may still have been missed. Zero-point motion and the entropy of vibrations are left out."]}, "run_times": {"this_property": ["Choice of a supercell: 3 s on 16 vCPUs (AMD EPYC).", "r²SCAN single point (16 atoms, 576 k-points): 18 s on 16 vCPUs (AMD EPYC).", "r²SCAN single point, 4 runs: from 17 s (16 atoms, 576 k-points) to 2.4 min (64 atoms, 144 k-points) on 16 vCPUs (AMD EPYC), summing to 4.0 min.", "r²SCAN relaxation in a fixed cell, 3 runs (64 atoms, 16 k-points): from 30 s to 71 s (both of those: 5 steps) on 16 vCPUs (AMD EPYC), summing to 2.7 min.", "Together these used 1.9 vCPU-hours.", "Its runs, timed or not, include those on the perfect crystal, but not any shared ones behind its elements' energies and its competing phases."]}}